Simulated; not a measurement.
{"formula": "HfTi3N4", "space_group": "Cmmm", "property": "surface energy and work function", "of": {"face": "(1 1 0)", "termination": "half a plane of Ti, with 2 N at 1.22 Å beneath it as cut"}, "method": {"name": "r²SCAN on a slab", "program": "dft", "known_error": "In our r²SCAN tests, work functions were 0.2 eV too low on average and up to 0.7 (37 faces of 16 crystals), and five elements' mean surface energies within 21% of measurement; compounds' are untested."}, "notes": ["The surface stress is rough: in our test on one face of a metal, it went from 0.8 to 1.9 N/m with the mesh and the thickness.", "The cut leaves half of one plane on each side, and a face that ends in a whole plane can have very different values.", "The cut breaks 43.3 Ti–Ti (3.05 to 3.06 Å), 37.1 Ti–N (2.13 to 2.16 Å) and 18.6 Hf–Ti (3.05 Å) bonds per nm², for the two new faces together.", "The slab is bare and stoichiometric. A learned potential (PET-OMat) chose its cut and starting positions, from which r²SCAN relaxed it. A reconstruction may have been missed, and no other thickness was tried.", "The values leave out spin–orbit coupling."], "values": {"surface_energy_J_per_m2": 3.12, "work_function_eV": 3.7, "tensile_surface_stress_averaged_over_directions_N_per_m": -1.1, "outer_atoms_move_out_from_slab_middle_A": {"Ti": -0.29}}, "structure": {"cell": {"a": 6.098, "b": 8.631, "c": 3.06}, "sites": [["Hf", "2a", 0, 0, 0], ["Ti", "2b", 0.5, 0, 0], ["Ti", "4f", 0.25, 0.25, 0.5], ["N", "4h", 0.2571, 0, 0.5], ["N", "4i", 0, 0.2537, 0]], "relaxed_in": "r²SCAN", "starting_structure": "a calculated one from the Alexandria database", "slab": {"atoms": 48, "thickness_A": 14.9, "surface_cell": {"a": 6.11, "b": 6.11, "gamma": 60.2}}}, "ground_state": {"method": "r²SCAN", "program": "dft", "energy_above_hull_meV_per_atom": 31, "magnetic_order": "none"}, "notes_on_the_results": {"notes": ["Another cut of this face gives 3.02 J/m²."]}, "run_times": {"this_property": ["The learned potential PET-OMat, first guess at the structure, which DFT may not use (8 atoms): 11 s on 4 vCPUs (AMD EPYC).", "The learned potential PET-OMat, screening and relaxations of candidate slabs, 3 runs (at most 112 atoms): from 22 s (1 face) to 2.2 min (13 faces) on 16 vCPUs (AMD EPYC), summing to 3.3 min.", "r²SCAN relaxation in a fixed cell (40 atoms, 36 k-points, cell with vacuum, 6 steps): 4 s on one H100 GPU.", "r²SCAN relaxation in a fixed cell, 3 runs (cell with vacuum): from 23 s (24 atoms, 72 k-points, 5 steps) to 97 s (48 atoms, 42 k-points, 6 steps) on 16 vCPUs (AMD EPYC), summing to 3.5 min.", "r²SCAN single point (40 atoms, 81 k-points, cell with vacuum): 3 s on one H100 GPU.", "r²SCAN single point, 2 runs (8 atoms): 44 s (2,592 k-points) and 47 s (2,511 k-points) on 4 vCPUs.", "r²SCAN single point, 5 runs: from 20 s (24 atoms, 162 k-points, cell with vacuum) to 3.8 min (48 atoms, 99 k-points, cell with vacuum) on 16 vCPUs (AMD EPYC), summing to 6.6 min.", "Together these used 3.7 vCPU-hours and 7 s of an H100.", "These runs were for 4 cuts of its faces together."]}}